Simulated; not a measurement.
{"formula": "C3H18N3Na3O9S3", "space_group": "R-3", "property": "band gap", "method": {"name": "HSE06, without phonons or spin–orbit coupling, but for the values that name the coupling", "program": "dft", "known_error": "In our tests on crystals other than halides to which it gave 4 to 6 eV, HSE06 missed 14 measured band gaps by 0.4 eV on average, nearly always too narrow, and 28 edges of absorption by as much, either way."}, "notes": ["HSE06's band edges were sought on its k-mesh, at points where the ground state's bands lie at or near their edges, and where its own levels pointed to a narrower gap. So a place that symmetry doesn't fix is usually taken from those bands, and is only rough.", "Coordinates of k are in the reciprocal axes of the conventional cell."], "values": {"band_gap_eV": 4.2, "gap_type": "indirect", "valence_top_at": "near k = (0.99, −0.01, 0.05)", "conduction_bottom_at": "zone-boundary point k = (0.5, 0, 0.5)", "least_direct_gap_eV": 4.24, "least_direct_gap_at": "zone-boundary point k = (0.5, 0.5, 0)", "band_gap_with_spin_orbit_eV": 4.2}, "structure": {"cell": {"a": 17.378, "c": 9.458}, "sites": [["Na", "18f", 0.0316, 0.4244, 0.4302], ["C", "18f", 0.0385, 0.9501, 0.2619], ["O", "18f", 0.0124, 0.7087, 0.6883], ["O", "18f", 0.0816, 0.5394, 0.254], ["O", "18f", 0.0918, 0.5546, 0.5806], ["N", "18f", 0.0394, 0.9487, 0.737], ["H", "18f", 0.0318, 0.2747, 0.2866], ["H", "18f", 0.0385, 0.609, 0.3075], ["H", "18f", 0.0786, 0.8929, 0.8616], ["H", "18f", 0.0929, 0.9001, 0.6321], ["H", "18f", 0.0937, 0.5438, 0.1527], ["H", "18f", 0.1081, 0.557, 0.6796], ["S", "18f", 0.0874, 0.8849, 0.2542]], "relaxed_in": "r²SCAN+rVV10", "starting_structure": "a calculated one from the Materials Project"}, "ground_state": {"method": "r²SCAN+rVV10", "program": "dft", "energy_above_hull_meV_per_atom": 56, "band_gap_eV": 3.31, "magnetic_order": "none"}, "notes_on_the_results": {"notes": ["Spin–orbit coupling doesn't change the gap in r²SCAN on this structure, and so is taken not to change HSE06's."]}, "run_times": {"this_property": ["HSE06 single point with band energies (78 atoms, 2×2×2 k-mesh, bands at 1 k-point): 27 s on 32 vCPUs (AMD EPYC).", "r²SCAN single point, 2 runs (78 atoms): 9 s (3×3×3 k-mesh) and 15 s (4×4×4 k-mesh) on 16 vCPUs (AMD EPYC).", "r²SCAN single point with band energies, 2 runs (78 atoms, 3×3×3 k-mesh): 22 s (bands at 26 k-points) and 31 s (bands at 51 k-points) on 16 vCPUs (AMD EPYC).", "r²SCAN+SOC single point with band energies (78 atoms, 3×3×3 k-mesh, with a search for the band edges over many further k-points): 31 s on 16 vCPUs (AMD EPYC).", "Together these used 43 vCPU-minutes.", "Of these, the runs added for a study of the band edges with spin–orbit coupling (methods run: r²SCAN, r²SCAN+SOC) used 29 vCPU-minutes.", "A calculation may also rest on runs that weren't added for it."]}}